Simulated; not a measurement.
{"formula": "Li2GeO3", "space_group": "Cmc2_1", "property": "the electronic and static permittivities, Born charges and optical vibrations at Γ", "method": {"name": "the dielectric response, starting from the crystal as relaxed in revPBE+D3", "program": "our DFT code", "run_in": "revPBE+D3", "as_run": ["Our DFT code calculated the response to a field and the vibrations at Γ by perturbation theory in revPBE+D3, for the relaxed crystal."], "by_quantity": ["birefringence: revPBE+D3, of the electrons alone, at long wavelengths; in size", "refractive index: revPBE+D3, of the electrons alone, at long wavelengths"], "in_general": "Perturbation theory gives the electronic permittivity and, except in most magnets, the Born charges. Where it can't take the ground state's functional, another stands in. Harmonic vibrations give the ions' part. Against measurements, r²SCAN's electronic permittivity was typically 5% off (HSE06's 2%), at worst 31% high or 66% low, and the top frequency 3%. Across 120 crystals, r²SCAN's static permittivity was typically 4% off below 20, and 21% above. Our DFT code gives the electrons' response and force constants. A repeat uses VASP. Our own scripts take slopes where runs give only forces or Berry phases, impose symmetry and sum rules, find the modes, and apply Gonze and Lee's formulas."}, "notes": ["Our DFT code calculated the response to a field and the vibrations at Γ by perturbation theory in revPBE+D3, for the relaxed crystal."], "values": {"electronic_permittivity": 3.04, "static_permittivity": 6.6, "refractive_index": 1.743, "birefringence": 0.049, "lowest_optical_vibration_at_Γ_in_cm⁻¹": 148, "highest_vibration_at_Γ_without_the_longitudinal_shift_in_cm⁻¹": 784, "highest_vibration_at_Γ_with_the_longitudinal_shift_in_cm⁻¹": 876}, "structure": {"cell": {"a": 9.556, "b": 5.435, "c": 4.868}, "sites": [["Li", "8b", 0.1748, 0.1594, 0], ["Ge", "4a", 0, 0.3193, 0.4914], ["O", "4a", 0, 0.3603, 0.8668], ["O", "8b", 0.1552, 0.1793, 0.3957]], "relaxed_in": "revPBE+D3", "starting_structure": "a measured one from the Crystallography Open Database"}, "notes_on_the_results": {"notes": ["Electronic permittivity ε∞, with the ions held: 2.98 along a, 2.99 along b and 3.15 along c, with a mean of 3.04. Well below the gap and above the vibrations, the mean gives a refractive index of 1.743, and the birefringence is 0.049.", "Born charges in e, as means over directions: Li +1.04, Ge +3.03 (principal values +2.72, +2.99 and +3.36), O1 −1.83 (principal values −2.77, −1.58 and −1.16), O2 −1.64 (principal values −2.01, −1.47 and −1.43). For a shift and a field along c they are +1.02, +3.36, −2.43 and −1.49.", "Static permittivity, with the ions free and the cell held: 5.74 along a, 6.19 along b and 7.85 along c, with a mean of 6.60. Of the 3.56 that the ions add to the mean, 0.43 comes from the vibration at 353 cm⁻¹ (kinetic energy 64% Li, 19% O and 17% Ge), 0.34 from that at 449 cm⁻¹ (74% Li and 25% O) and 0.30 from that at 515 cm⁻¹ (73% Li and 26% O). The lowest vibration that adds 0.1 or more is at 257 cm⁻¹ (42% O, 35% Ge and 23% Li), and adds 0.18. The polar vibrations' mean frequency, weighted by what each adds and taken over inverse squares, is 410 cm⁻¹.", "Optical vibrations at Γ, without the longitudinal shift, run from 148 to 784 cm⁻¹, and number 33. The lowest one's kinetic energy is 62% Ge and 32% O, and the highest one's 79% O and 21% Ge. With the field that a long polar wave brings, the highest frequency in any direction is 876 cm⁻¹, and that vibration's kinetic energy is 74% O and 19% Ge."]}, "run_times": {"this_calculation": ["Our DFT code, revPBE+D3 DFPT Γ-point phonons, permittivity and Born charges with their ground state (12 atoms, 96 k-points, 384-point k-mesh for the field's response in a reduced basis): 61 s on 16 vCPUs (Intel Xeon)."]}}